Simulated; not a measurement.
{"formula": "Ti2CoRhBi2", "space_group": "Pm", "property": "effective masses", "method": {"name": "r²SCAN without spin–orbit coupling or phonons, as the bare bands' conductivity masses, averaged over each edge's carriers at 300 K", "program": "The DFT code and BoltzTraP2 26.3.1", "known_error": "We have no test on the edges of a gap that may lie between d levels, whose masses depend strongly on the functional."}, "notes": ["A carrier's mass is the harmonic mean over directions.", "The distance to the next band is the least at one k-point, among the states within 0.1 eV of the edge.", "Spin–orbit coupling on its heavy atoms can change the masses markedly.", "Coordinates of k are in the reciprocal axes of the conventional cell.", "The remaining notes are on the crystal's structure and ground state.", "r²SCAN puts the magnetic metals Cr, Fe and Co too low in energy beside many of their compounds, so one that has been made can seem unstable, most of all where that element is among its competing phases."], "caution": "The crystal's structure or ground state is in some doubt; see the notes after the results.", "structure": {"cell": {"a": 7.491, "b": 4.314, "c": 14.355, "beta": 99.86}, "sites": [["Ti", "1a", 0, 0, 0], ["Ti", "1a", 0.2445, 0, 0.7494], ["Ti", "1a", 0.4931, 0, 0.4921], ["Ti", "1a", 0.7522, 0, 0.2503], ["Ti", "1b", 0.245, 0.5, 0.2503], ["Ti", "1b", 0.493, 0.5, 0.9996], ["Ti", "1b", 0.7464, 0.5, 0.7482], ["Ti", "1b", 0.9956, 0.5, 0.4913], ["Co", "1a", 0.0605, 0, 0.1883], ["Co", "1a", 0.3059, 0, 0.9374], ["Co", "1a", 0.81, 0, 0.4307], ["Co", "1b", 0.306, 0.5, 0.4305], ["Rh", "1a", 0.5578, 0, 0.6844], ["Rh", "1b", 0.0579, 0.5, 0.6856], ["Rh", "1b", 0.5604, 0.5, 0.1867], ["Rh", "1b", 0.8104, 0.5, 0.9371], ["Bi", "1a", 0.1223, 0, 0.3717], ["Bi", "1a", 0.3617, 0, 0.1216], ["Bi", "1a", 0.6105, 0, 0.8753], ["Bi", "1a", 0.868, 0, 0.6137], ["Bi", "1b", 0.131, 0.5, 0.8765], ["Bi", "1b", 0.367, 0.5, 0.6139], ["Bi", "1b", 0.6229, 0.5, 0.3768], ["Bi", "1b", 0.8832, 0.5, 0.1278]], "relaxed_in": "r²SCAN", "starting_structure": "a calculated one from the Open Quantum Materials Database"}, "values": {"electron_mass_mₑ": 2.6, "electron_masses_by_direction_mₑ": {"at 2° from a": 1.7, "along b": 2.3, "at 2° from the normal to the ab plane": 7.7}, "electron_density_of_states_mass_mₑ": 2.5, "effective_density_of_conduction_states_at_300_K_per_cm3": 9.9e+19, "conduction_bottom_at": "zone-boundary point k = (0.5, 0.5, −0.5)", "distance_to_the_next_conduction_band_eV": 0.1, "hole_mass_mₑ": 1.2, "hole_masses_by_direction_mₑ": {"along b": 0.74, "at 4° from a": 0.99, "at 4° from the normal to the ab plane": 4.3}, "hole_density_of_states_mass_mₑ": 1.7, "effective_density_of_valence_states_at_300_K_per_cm3": 5.4e+19, "valence_top_at": "Γ", "distance_to_the_next_valence_band_eV": 0.01}, "ground_state": {"method": "r²SCAN", "program": "dft", "energy_above_hull_meV_per_atom": 10, "magnetic_order": "none"}, "notes_on_the_results": {"notes": ["The remaining notes are on the crystal's structure and ground state.", "The ground state's band edges weren't searched for again with spin–orbit coupling, so its gap with that may be too wide.", "Spin–orbit coupling narrows the gap in r²SCAN little, if at all. In our tests on such compounds of Pb, Bi or Po, that gap was typically 20 to 30% narrower than HSE06's, which may itself be too wide."]}, "run_times": {"this_property": ["r²SCAN single point with band energies, 6 runs (24 atoms, 60 k-points): from 37 s (bands at 39 k-points) to 3.4 min (bands at 320 k-points) on 16 vCPUs (AMD EPYC), summing to 13 min.", "BoltzTraP2, band interpolation and Boltzmann transport (24 atoms, 17 bands, 648 irreducible k-points): 36 s on 4 vCPUs (AMD EPYC).", "Together these used 3.6 vCPU-hours."]}}